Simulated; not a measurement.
{"formula": "BaSr2F8", "space_group": "Immm", "property": "orbital make-up of the electronic states", "method": {"name": "r²SCAN, with Löwdin's projections of the states", "program": "our DFT code", "known_error": "In our tests on 61 crystals, our DFT code and VASP agreed within 0.05 eV on a centre and 1 point on a share nine times in ten, but another choice of orbitals often changes a share by 10 to 60% of itself, and typically moves a centre by 0.1 eV, or by 0.3 for an early metal's d and 0.7 for a metal's p."}, "notes": ["Our DFT code projects the states on free atoms' orbitals, made orthogonal by Löwdin's method, and our own script averages over energy, so counts and shares are approximate.", "A shell's centre is the mean energy of the middle 80% of its filled states, over all its element's atoms, and its marks are the means around their 10% and 90% points. Its count includes its share of the bonds, so a formally empty shell has one too.", "What a shell has below the lowest energy that is counted, as in the 2s bands of N, O and F, is left out, so its count can be short.", "Energies are from the Fermi level, and states are counted down to −12 eV, or −17 for Ba 5p. A shell may have gaps between its marks, so its centre is a mean and needn't be a level. Weight in a distant band can pull a mark far out, and the centre too.", "Densities of states are of both spins, and are converged to about 5%, except beside narrow peaks and in dips. Those at the Fermi level are averaged over about 0.1 eV, so beside a steep edge they take in its tail.", "The rest of the states lies in shells that aren't named, such as most elements' outer s, or in no orbital, as between the atoms. Most metals' empty p shells aren't projected on, so their neighbours' counts and shares take in part of that weight.", "The empty d shells of Ba and Sr are projected on for the shares, and not for the counts.", "The d shells of Ba and Sr are wide enough to take in part of the neighbours' states, so their weight at the Fermi level can be too high.", "These states are calculated without spin–orbit coupling, which would split Ba 5p.", "The remaining notes are on the crystal's structure and ground state.", "r²SCAN can give a metal moments that are too large, or that the real one lacks, and can choose the wrong order."], "caution": "The crystal's structure or ground state is in some doubt; see the notes after the results.", "structure": {"cell": {"a": 4.137, "b": 6.097, "c": 12.874}, "sites": [["Ba", "2a", 0, 0, 0], ["Sr", "4i", 0, 0, 0.3098], ["F", "4h", 0, 0.1608, 0.5], ["F", "4j", 0.5, 0, 0.141], ["F", "8l", 0, 0.271, 0.165]], "relaxed_in": "r²SCAN", "starting_structure": "a calculated one from the Alexandria database"}, "values": {"filled_shells": {"Ba 5p": {"electrons_per_atom": 5.9, "centre_eV": -8.69, "lower_mark_eV": -8.8, "upper_mark_eV": -7.3}, "F 2p": {"electrons_per_atom": 5.6, "centre_eV": -1.64, "lower_mark_eV": -3.0, "upper_mark_eV": -0.7}}, "states_at_the_fermi_level_per_eV_per_atom": 0.63, "mean_states_per_eV_per_atom_in_ranges_from_the_fermi_level": {"−1.5 to 0 eV": 1.31, "−0.3 to 0 eV": 0.3, "0 to 0.3 eV": 0.3, "0 to 1.5 eV": 0.12}, "shares_at_the_fermi_level_percent": {"F 2p": 98, "Sr 4d": 1, "the rest": 1}, "states_at_the_fermi_level_per_eV_per_atom_of_its_element": {"Ba 5d": 0.022, "Sr 4d": 0.025, "F 2p": 0.85}}, "ground_state": {"method": "r²SCAN", "program": "our DFT code", "energy_above_hull_meV_per_atom": 65, "magnetic_order": "ferromagnetic"}, "notes_on_the_results": {"notes": ["Within 1.5 eV of the Fermi level the density of states, per eV and atom and averaged over about 0.1 eV, is highest (2.64) at −0.95 eV. It stays above half of that from −2.18 to −0.68 eV, which reaches beyond those 1.5 eV. Unaveraged, it is under 0.002, as in a gap or a very light band, from about +0.17 to +0.92 eV.", "The remaining notes are on the crystal's structure and ground state.", "A distortion to a lower symmetry strains the crystal by up to 2.2% and shifts atoms by up to 0.06 Å, which is averaged out in the structure that is given.", "The ground state's Fermi level lies about 0.1 eV below a gap of about 0.8 eV, with 1 hole between them for every 11 atoms. The crystal's carriers and moments are those of holes in its anions' p bands. A functional without exact exchange spreads such holes too far, and so can a hybrid on the same symmetric structure. A real crystal would probably trap them, on single anions or in bonds between two, and not be a magnetic metal."]}, "run_times": {"this_property": ["Our DFT code, r²SCAN single point with density of states, 2 runs (22 atoms, 6×6×6 k-mesh, 1,210-point k-mesh for the density of states, spin-polarised): 4.8 to 5.5 min each on 16 vCPUs (AMD EPYC).", "Of these, the runs added for the analysis of the shells (methods run: r²SCAN) used 78 vCPU-minutes.", "Of these, the runs added for the analysis of the Fermi level (methods run: r²SCAN) used 89 vCPU-minutes.", "A calculation may also rest on runs that weren't added for it."]}}